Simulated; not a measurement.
{"film": "amorphous La₂Hf₂O₇", "gas": "HF", "bond": "Hf–O", "reaction": "Hf–O + HF → Hf–F + H–O", "method": "Plane-wave PAW DFT in VASP 6.6.1, at Γ, in fixed periodic cells with one molecule and no spin. The learned potential PET-MAD, with D3(BJ), proposed paths from each bond's roomiest sides, chose the bonds that DFT repeats, and chose the optimiser's steps. r²SCAN+rVV10 converged every minimum and saddle on its own forces at 400 eV, and relaxed down both sides of each saddle. Vibrations, and the energies that an outcome or a doubt quotes, are also at those settings. The other energies are single points at those structures, at 600 eV and with harder PAW datasets for most non-metals, in r²SCAN+rVV10, r²SCAN, rev-vdW-DF2 and PBE0-D3(BJ), of which the last three may prefer other structures. The top and the products were also tried as a triplet and with opposed spins, in r²SCAN+rVV10.", "cells": "The film is modelled by 6 periodic cells, with no surface, which were chosen from 8 for a low energy and a wide gap. First the learned potential PET-MAD-S 1.6 quenched them from the melt at a median of about 80 K/ps, with springs to keep hot anions from pairing. r²SCAN, in an earlier build of our DFT code, then aged each by keeping whichever of over 100 local disturbances lowered it, and r²SCAN+rVV10 relaxed it to zero stress. This record uses 2 of them, with their atoms relaxed again in VASP.", "atoms_in_a_cell": {"Hf": 20, "La": 20, "O": 70}, "check_against_measurements": "These reactions missed our check against the literature, which is thin, and covers only H₂O and H₂ at Si–O, Ge–O, Si–Si and Si–N. With zero-point energies, r²SCAN+rVV10's lowest energies of reaction were 0.5 to 1.6 eV under four measured enthalpies, in silica, a sodium silicate and amorphous silicon, with one sign right. That mean error of 1.1 eV, or 530% of their size, misses both our first mark of 35% and the looser 0.3 eV that replaced it. Looking afterwards, we found each measured value between our lowest and typical ones, so these quickly made cells' most strained bonds are probably weaker than those that such measurements see. Only two of three measured orders were right, as H₂ came out harder to free from silicon than from its nitride. Two barriers met their mark of 25% on average, which says little: H₂'s release from silicon was 36% too high, and SiO₂'s typical barrier for H₂O matched a value that a model only extrapolates from the growth of cracks.", "known_errors": "In 14 such reactions of small molecules, all four functionals put the top too low against CCSD(T), by 0.16 to 0.23 eV on average (12 to 18%). So their agreement doesn't bound the error, and a rate may be 10³ to 10⁴ times too high at 25 °C, though tunnelling would raise the true one. Their energies of reaction were 0.03 to 0.05 eV off (4 to 8%). At 26 bonds in films, none of them a sulphide or selenide, our second DFT code agreed in r²SCAN+rVV10 to about 0.01 eV (1 to 2%). So did a 2×2×2 mesh, but for In₂O₃ and silicon's Si–Si, where it was 0.05 to 0.08 eV higher (3 to 13%). The search can miss the molecule's lowest pose near a bond, which leaves a barrier too low. The rest is by the learned potential. In a cell twice as wide, tops moved by 0.05 eV on average (3%) and products by 0.08 eV (13%), mostly down. The choice of random bonds leaves a typical value unsure by about 0.2 eV (11% of a top, and 27% of an energy of reaction), and a lowest value depends on these cells' few most strained bonds. The search is less sure in a film with a metal. In three of six such cases, twice the effort found a top or products 0.3 to 0.4 eV lower (about half the lowest values' mean size). It moved medians by up to 0.4 eV (45% of their mean size) for H₂O, and by up to 1.9 eV (160%) for HBr in Al₂O₃, so a large molecule's typical values in a dense film mean little.", "definitions": "The molecule H–Y splits across one of the film's bonds M–X, to give M–Y and X–H. Here M is Hf, X is O, and Y is the molecule's F. At a metal, Y usually ends among several cations, of which M is only one and needn't be the nearest, so a film's different bonds can give much the same products. Energies over the free gas include the strain of making room in a cell of fixed volume, which a surface would spare, and which can outweigh the bonds' own energies in a dense film or for a large molecule. The molecule reacts alone, inside the film. A second molecule, a surface, a charge or a radical can lower the barrier greatly. Other reactions, as where H goes to an atom that isn't bonded to M, weren't searched, and may be easier or end lower. These products too may lie lower once they have moved further apart. The top is the path's highest saddle, and the barrier counts from the lowest minimum found before it, which is usually the intact molecule near the bond or bound to M. Its way through the film to that minimum isn't included, and may be the slower step. The potential also proposed other forms of the molecule and of the products near the path's two ends, and the ways between those and the path weren't followed. The energy of reaction is that of the products' lowest form found. Where the film relaxed lower once the gas was taken away, energies count from that. Rates are for one bond, by harmonic transition-state theory, with no tunnelling or back reaction. Only the molecule, M, X and X's own H vibrate, none more softly than 60 cm⁻¹. A prefactor goes with the barrier as given, and so holds the zero-point term. The rate at 1 bar is the rate once there times the chance that a molecule is there, in equilibrium with an ideal gas, and free energies have each gas at 1 bar. The film needn't last at these temperatures.", "search": "The cells have 239 such bonds. The potential searched 16 at random, and 16 more whose tops or products were their cell's lowest in a quicker look at the rest. At the random ones it found the molecule falling apart once it was put there at 10, products that didn't last at 3, a saddle at 1, the molecule splitting at another bond first at 1 and no path at 1. Those counts aren't DFT's.", "summary_eV": {"the lowest top over the free gas": {"note": "Of the 3 bonds studied, the molecule falls apart with no barrier once it's put there at 3. The lowest start with no barrier lies about 0.4 eV under the free gas, in r²SCAN+rVV10."}, "the barrier at the bond with the lowest top": {"note": "Of the 3 bonds studied, the molecule falls apart with no barrier once it's put there at 3."}, "the lowest energy of reaction": {"r²SCAN+rVV10": -2.19, "r²SCAN": -1.99, "rev-vdW-DF2": -1.86, "PBE0-D3(BJ)": -2.06}, "a typical top over the free gas": {"note": "Of the 1 typical bond studied, the molecule falls apart with no barrier once it's put there at 1."}, "a typical barrier": {"note": "None is given at a metal, where it would mostly measure dragging a bound molecule from another cation to a crowded bond."}}, "methods_agree_on": {"the sign of the lowest energy of reaction": true, "the sign of a typical energy of reaction": false, "the order of their energies of reaction": true}, "bonds": [{"cell": 1, "atoms_M_and_X": [3, 61], "chosen_for": "being typical", "no_result": "r²SCAN+rVV10 gave no result here. The search hadn't ended after 42 DFT calculations."}, {"cell": 1, "atoms_M_and_X": [10, 76], "chosen_for": "being typical", "no_result": "r²SCAN+rVV10 gave no result here. The search hadn't ended after 13 DFT calculations."}, {"cell": 1, "atoms_M_and_X": [16, 68], "chosen_for": "being typical", "no_result": "r²SCAN+rVV10 gave no result here. The search hadn't ended after 25 DFT calculations."}, {"cell": 1, "atoms_M_and_X": [17, 41], "chosen_for": "low products", "no_result": "r²SCAN+rVV10 gave no result here. The products didn't come to rest."}, {"cell": 1, "atoms_M_and_X": [20, 79], "chosen_for": "being typical", "no_result": "r²SCAN+rVV10 gave no result here. The search hadn't ended after 22 DFT calculations."}, {"cell": 2, "atoms_M_and_X": [1, 46], "chosen_for": "being typical", "outcome": "Once put beside the bond, the molecule falls apart with no barrier. It was let go from a structure that the potential had relaxed with the molecule held together, which is no minimum, and which r²SCAN+rVV10 at 400 eV puts about 0.7 eV over the free gas. M and X stay bonded in the products.", "over_the_free_gas_and_the_bare_film_eV": {"products": {"r²SCAN+rVV10": -0.22, "r²SCAN": -0.01, "rev-vdW-DF2": 0.1, "PBE0-D3(BJ)": -0.05}}, "r²SCAN+rVV10": {"bare_film": {"M's_neighbours_Å": "O 2.06, O 2.11, O 2.13, O 2.18, O 2.19, O 2.27, O 2.30", "X's_neighbours_Å": "Hf 2.15, Hf 2.16, Hf 2.30, La 2.72, La 3.08", "angles_at_X_from_M_degrees": [80, 93, 99, 159], "distances_Å": {"M–X": 2.3}, "Bader_charges": {"M": 2.62, "X": -1.37}, "gap_at_Γ_eV": {"r²SCAN+rVV10": 4.23, "PBE0-D3(BJ)": 6.05}}, "products": {"distances_Å": {"M–X": 2.29, "M–Y": 2.35, "Y–H": 1.72, "X–H": 0.98}, "Bader_charges": {"M": 2.64, "X": -1.37, "Y": -0.8, "H": 0.62}, "Y's_neighbours_Å": "Hf 2.19, Hf 2.35, La 2.51", "other_bonds_changed": {"made": {"Hf–O": 1, "Hf–F(Y)": 1, "La–O": 1, "La–F(Y)": 1}, "parted": {"La–O": 2}}, "gap_at_Γ_eV": {"r²SCAN+rVV10": 4.23, "PBE0-D3(BJ)": 6.11}}, "atoms_about_M_in_the_products_Å": "Hf(M) 0.00 0.00 0.00; O 1.63 1.03 0.70; O 0.17 -0.72 -1.97; O 1.30 -1.67 0.14; O -1.40 1.26 1.00; O 0.12 1.73 -1.34; O(X) -1.55 -1.63 0.41; F(Y) -2.10 0.28 -1.03; H(H) -2.25 -1.13 -0.05; O 0.01 -1.07 2.40; Hf 0.63 -2.96 1.68; Hf -3.35 1.62 0.18; La -2.52 -1.16 2.81; O -1.86 0.67 -3.62; La -2.69 -1.34 -2.85; O -4.18 0.05 1.29; O -1.36 -3.95 -1.34; Hf -2.71 -3.56 0.30; O -1.17 -4.10 1.59; O -3.93 -2.28 -0.84; O -4.49 0.67 -1.26; O -3.74 -2.91 1.86"}}, {"cell": 2, "atoms_M_and_X": [7, 80], "chosen_for": "a low top", "outcome": "Once put beside the bond, the molecule falls apart with no barrier. It was let go from a structure that the potential had relaxed with the molecule held together, which is no minimum, and which r²SCAN+rVV10 at 400 eV puts about 0.3 eV under the free gas. M and X stay bonded in the products.", "over_the_free_gas_and_the_bare_film_eV": {"products": {"r²SCAN+rVV10": -1.49, "r²SCAN": -1.28, "rev-vdW-DF2": -1.21, "PBE0-D3(BJ)": -1.36}}, "r²SCAN+rVV10": {"zero-point_energies_to_add_eV": {"products": 0.11}, "bare_film": {"M's_neighbours_Å": "O 2.03, O 2.05, O 2.07, O 2.10, O 2.12, O 2.22", "X's_neighbours_Å": "Hf 2.03, La 2.48, La 2.52, La 2.96", "angles_at_X_from_M_degrees": [87, 95, 96], "distances_Å": {"M–X": 2.03}, "Bader_charges": {"M": 2.57, "X": -1.36}, "gap_at_Γ_eV": {"r²SCAN+rVV10": 4.23, "PBE0-D3(BJ)": 6.05}}, "products": {"distances_Å": {"M–X": 2.38, "M–Y": 2.26, "Y–H": 2.15, "X–H": 0.97}, "Bader_charges": {"M": 2.62, "X": -1.32, "Y": -0.82, "H": 0.59}, "Y's_neighbours_Å": "Hf 2.26, La 2.54, La 2.67", "other_bonds_changed": {"made": {"Hf–O(X)": 1, "La–F(Y)": 2}}, "gap_at_Γ_eV": {"r²SCAN+rVV10": 4.38, "PBE0-D3(BJ)": 6.1}}, "atoms_about_M_in_the_products_Å": "Hf(M) 0.00 0.00 0.00; O 1.30 -1.21 0.95; O 1.66 1.05 -0.49; O -1.60 1.23 -0.60; O 0.10 -0.55 -2.07; O -0.23 1.36 1.77; F(Y) -1.45 -0.81 1.53; O(X) -1.32 -1.88 -0.62; H(H) -1.86 -2.32 0.06; La -2.96 -0.47 -1.83; La 0.17 -2.87 2.04; La -2.92 1.26 1.57; Hf -0.07 -2.77 -2.27; O 0.28 -4.00 -0.61; O -1.32 -2.26 3.84; O -2.11 -4.30 1.93", "rates": {"25 °C": {"free_energy_of_reaction_eV": -0.96}, "400 °C": {"free_energy_of_reaction_eV": -0.39}, "900 °C": {"free_energy_of_reaction_eV": 0.35}}}, "doubts": ["It isn't known whether the film goes back to what it was once the gas is taken away."]}, {"cell": 2, "atoms_M_and_X": [17, 86], "chosen_for": "low products", "outcome": "r²SCAN+rVV10's search for the path failed here. The products didn't come to rest. A separate relaxation, from the potential's products, did converge, and only those products are given.", "over_the_free_gas_and_the_bare_film_eV": {"products": {"r²SCAN+rVV10": -2.19, "r²SCAN": -1.99, "rev-vdW-DF2": -1.86, "PBE0-D3(BJ)": -2.06}}, "r²SCAN+rVV10": {"zero-point_energies_to_add_eV": {"products": 0.07}, "bare_film": {"M's_neighbours_Å": "O 1.96, O 1.99, O 2.03, O 2.13, O 2.15", "X's_neighbours_Å": "Hf 2.03, La 2.41, La 2.67", "angles_at_X_from_M_degrees": [117, 156], "distances_Å": {"M–X": 2.03}, "Bader_charges": {"M": 2.54, "X": -1.35}, "gap_at_Γ_eV": {"r²SCAN+rVV10": 4.23, "PBE0-D3(BJ)": 6.05}}, "products": {"distances_Å": {"M–X": 3.49, "M–Y": 2.17, "Y–H": 1.79, "X–H": 0.97}, "Bader_charges": {"M": 2.55, "X": -1.37, "Y": -0.82, "H": 0.6}, "Y's_neighbours_Å": "Hf 2.17, La 2.90, La 2.94, La 3.06", "other_bonds_changed": {"made": {"Hf–O": 1, "La–O": 2, "La–O(X)": 3, "La–F(Y)": 1}, "parted": {"La–O(X)": 2, "La–O": 1}}, "gap_at_Γ_eV": {"r²SCAN+rVV10": 4.33, "PBE0-D3(BJ)": 6.21}}, "atoms_about_M_in_the_products_Å": "Hf(M) 0.00 0.00 0.00; O 1.39 -0.93 0.98; O 0.85 1.77 0.06; O 0.38 -0.29 -1.93; O -1.60 -1.25 -0.54; F(Y) -1.38 0.66 1.53; H(H) -0.82 -0.66 2.60; O -2.29 1.79 -1.05; O(X) -0.27 -0.94 3.35; La 0.93 -3.08 2.09; La 2.35 -0.27 3.37; O -3.59 -1.40 1.95; La -0.54 2.71 3.47; O -2.25 3.48 2.01; La -3.41 0.43 3.60; O 1.66 -1.45 5.21; La -0.74 -2.18 5.38", "rates": {"25 °C": {"free_energy_of_reaction_eV": -1.76}, "400 °C": {"free_energy_of_reaction_eV": -1.3}, "900 °C": {"free_energy_of_reaction_eV": -0.73}}}}, {"cell": 2, "atoms_M_and_X": [19, 87], "chosen_for": "a low top", "no_result": "r²SCAN+rVV10 gave no result here. The molecule split at another bond first."}, {"cell": 2, "atoms_M_and_X": [19, 98], "chosen_for": "a low top", "outcome": "Once put beside the bond, the molecule falls apart with no barrier. It was let go from a structure that the potential had relaxed with the molecule held together, which is no minimum, and which r²SCAN+rVV10 at 400 eV puts about 0.4 eV under the free gas. M and X stay bonded in the products.", "over_the_free_gas_and_the_bare_film_eV": {"products": {"r²SCAN+rVV10": -1.66, "r²SCAN": -1.47, "rev-vdW-DF2": -1.29, "PBE0-D3(BJ)": -1.53}}, "r²SCAN+rVV10": {"bare_film": {"M's_neighbours_Å": "O 1.98, O 2.06, O 2.09, O 2.09, O 2.22, O 2.27", "X's_neighbours_Å": "Hf 2.06, Hf 2.27, La 2.62, La 2.79", "angles_at_X_from_M_degrees": [90, 97, 171], "distances_Å": {"M–X": 2.27}, "Bader_charges": {"M": 2.55, "X": -1.36}, "gap_at_Γ_eV": {"r²SCAN+rVV10": 4.23, "PBE0-D3(BJ)": 6.05}}, "products": {"distances_Å": {"M–X": 2.43, "M–Y": 2.36, "Y–H": 2.48, "X–H": 0.99}, "Bader_charges": {"M": 2.6, "X": -1.35, "Y": -0.82, "H": 0.61}, "Y's_neighbours_Å": "Hf 2.36, La 2.39, La 2.68, La 2.69", "other_bonds_changed": {"made": {"La–O": 1, "La–F(Y)": 3}, "parted": {"La–O": 1, "La–O(X)": 1}}, "gap_at_Γ_eV": {"r²SCAN+rVV10": 4.04, "PBE0-D3(BJ)": 5.92}}, "atoms_about_M_in_the_products_Å": "Hf(M) 0.00 0.00 0.00; O 0.13 0.75 -1.83; O -1.96 -0.38 -0.48; O 0.04 0.63 1.99; O 1.65 -1.21 -0.49; O -0.49 -2.03 0.78; F(Y) -0.96 2.12 0.38; H(H) 1.27 1.55 1.28; O(X) 1.68 1.71 0.40; Hf 1.10 -0.24 3.32; La -0.53 3.22 -1.71; La -3.55 1.39 0.39; O -2.82 2.34 -1.50; O 3.02 -0.06 2.59; La 4.05 0.87 0.36; O -2.76 1.91 2.48; La -0.84 3.30 2.78; Hf 2.49 3.69 0.68; O 3.56 3.03 -1.04; O 1.37 4.23 2.22; O 3.84 2.65 1.98"}}], "run_times": ["a relaxation of the film alone, in VASP, with no result: 7,528 s on 16 vCPUs (Intel Xeon).", "r²SCAN+rVV10 relaxation of the film alone, in VASP, 2 runs (110 atoms): 914 to 8,326 s each on 16 vCPUs (AMD EPYC).", "a search for the reaction's paths with the learned potential PET-MAD and D3(BJ), 2 runs (112 atoms): 5,839 to 7,812 s each on 8 vCPUs (AMD EPYC, Intel Xeon).", "r²SCAN+rVV10 search for the saddle and its two sides, in VASP, with the learned potential PET-MAD choosing the steps, 10 runs (112 atoms): 1,799 to 29,778 s each on 16 vCPUs (AMD EPYC, Intel Xeon).", "r²SCAN+rVV10 relaxation of the products, in VASP, with the learned potential PET-MAD choosing the steps, 10 runs (112 atoms): 933 to 19,229 s each on 16 vCPUs (AMD EPYC, Intel Xeon).", "single points in r²SCAN+rVV10, then rev-vdW-DF2, then r²SCAN, then PBE0-D3(BJ), in VASP, 6 runs (2 to 112 atoms): 238 to 17,972 s each on 16 vCPUs (AMD EPYC, Intel Xeon).", "r²SCAN+rVV10 vibrations of the reacting atoms, by finite differences, in VASP, 6 runs (110 to 112 atoms): 3,048 to 20,263 s each on 16 vCPUs (AMD EPYC, Intel Xeon).", "r²SCAN+rVV10 single points with no spin, opposed spins and as a triplet, in VASP, 2 runs (112 atoms): 5,388 to 8,302 s each on 16 vCPUs (Intel Xeon).", "r²SCAN+rVV10 relaxation of the film once the gas is taken out, in VASP, with the learned potential PET-MAD choosing the steps, 4 runs (110 atoms): 1,503 to 29,040 s each on 16 vCPUs (AMD EPYC, Intel Xeon).", "vibrations of the reacting atoms, in VASP, with no result, 2 runs: 7,295 to 13,030 s each on 16 vCPUs (AMD EPYC, Intel Xeon).", "single points with other spins, in VASP, with no result as it passed its time limit, 2 runs: 10,804 s each on 16 vCPUs (AMD EPYC).", "r²SCAN+rVV10 single points with no spin, opposed spins and as a triplet, in VASP, 2 runs (112 atoms): 4,630 to 8,376 s each on 32 vCPUs (AMD EPYC).", "r²SCAN+rVV10 relaxation and vibrations of the free gas, in VASP (2 atoms): 341 s on 16 vCPUs (Intel Xeon)."]}